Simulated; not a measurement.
{"formula": "Mg14ZnCoO16", "space_group": "P4/mmm", "property": "phonon spectrum", "method": {"name": "harmonic phonons by finite displacements in r²SCAN+U", "program": "The DFT code for the forces and phonopy 4.13 for the interpolation, with our own scripts for the force constants and sums", "known_error": "In our tests of r²SCAN on magnetic insulators, mostly with a U, the highest optical frequency at Γ, without any longitudinal shift, was typically 1% from the measured one and at worst 35% (17 crystals), and the entropy, which lacks the spins' part, up to 22% too low (4)."}, "notes": ["The force constants are from frozen waves at 8 distinct wavevectors, on a superlattice that is at least 8 Å across.", "Its magnetic state has less symmetry than its space group, as has any distortion that comes with it, which can split modes, and where it makes two kinds of one named point, the softer is listed.", "The LO–TO splitting is from Born charges and ε∞ found by perturbation theory with PBEsol+U, on the crystal as relaxed in PBEsol+U, with a U of 3.32 eV on Co, so the longitudinal modes and the highest frequency are less sure than the rest.", "The optical frequencies at Γ are without the shift of the longitudinal modes.", "On a superlattice under 10 Å across the displacements may be off by 5% or more, since it has few of the long waves on which they rest.", "The sums over the modes are given whether or not the crystal survives to each temperature, and leave out anharmonicity, thermal expansion and the spins' part.", "But for a few atoms, the crystal's cell is nearly 16 copies of a smaller one.", "The smaller cell's bands and phonon branches are folded into this one's zone, so a gap may be direct, or a state or mode lie at Γ, only by that folding.", "An instability between the calculated wavevectors could be missed, as could a weak one to a uniform strain.", "The Debye temperature is that of a Debye spectrum with the same mean frequency, and can lie far from the usual one, which rests on the sound waves.", "The dispersion's lines are in the reciprocal axes of the conventional cell, and run from Γ up to the wave that doubles the primitive cell. A point with * is interpolated, which is least sure for the lowest branches, and can make a real mode imaginary. At ζ = 0 the longitudinal modes have their shift for that direction. On a superlattice under 10 Å across, a low mode with * can be off by half or more, as one was in our test of HfVGe. The moments make some equivalent directions unlike. Each line is only one of those, and its indices don't say which. Only the lowest and the highest modes are listed, and … stands for the rest.", "The remaining notes are on the crystal's structure and ground state.", "In our tests on oxides, the gap in r²SCAN with a U missed measured ones by 0.5 eV on average, and was about as often too wide as too narrow.", "r²SCAN+U can choose the wrong magnetic order, or give one to a crystal that really has none."], "caution": "Some of these results are doubtful; see the notes after them.", "values": {"has_imaginary_modes": false, "highest_frequency_cm-1": 687, "optical_frequencies_at_gamma_cm-1": [154, 166, 166, 196, 203, 204, 207, 215, 215, 216, 221, 261, 264, 271, 274, 278, 278, 286, 286, 287, 303, 313, 316, 316, 319, 324, 326, 331, 332, 334, 343, 351, 359, 362, 368, 368, 368, 373, 373, 376, 376, 378, 381, 381, 385, 396, 397, 410, 410, 412, 413, 414, 415, 416, 416, 416, 419, 421, 421, 422, 437, 438, 440, 441, 441, 443, 445, 447, 449, 451, 451, 452, 455, 458, 487, 493, 494, 494, 497, 497, 500, 501, 542, 543, 546, 578, 578, 584, 600, 601, 601, 627, 630], "highest_longitudinal_frequency_at_gamma_cm-1": 684, "frequencies_at_zone_boundary_cm-1": {"X": [110, 110, 114, 114, 152, 163, 182, 190, 195, 201, 206, 214, 236, 240, 254, 255, 260, 266, 266, 268, 282, 285, 298, 304, 304, 305, 311, 313, 316, 316, 340, 343, 344, 346, 354, 354, 362, 362, 377, 381, 383, 386, 388, 388, 391, 397, 397, 398, 401, 401, 401, 403, 404, 405, 405, 405, 415, 417, 419, 420, 420, 426, 427, 429, 433, 434, 435, 438, 440, 445, 447, 449, 456, 458, 458, 462, 482, 482, 484, 485, 521, 522, 522, 527, 532, 533, 533, 534, 559, 562, 608, 610, 627, 627, 678, 679], "M": [128, 128, 139, 140, 144, 153, 171, 171, 185, 186, 229, 230, 233, 246, 253, 256, 267, 269, 283, 284, 287, 288, 290, 292, 294, 295, 301, 301, 303, 303, 308, 308, 353, 354, 359, 361, 372, 379, 381, 381, 384, 385, 386, 388, 397, 397, 399, 404, 405, 406, 406, 407, 409, 410, 410, 411, 414, 415, 415, 417, 418, 419, 425, 426, 427, 427, 428, 429, 442, 445, 445, 447, 449, 452, 452, 452, 489, 489, 491, 492, 513, 516, 522, 522, 537, 537, 550, 550, 561, 562, 563, 565, 660, 660, 684, 685], "Z": [156, 157, 187, 189, 196, 214, 214, 221, 247, 248, 257, 261, 264, 264, 264, 271, 271, 271, 276, 276, 286, 286, 304, 308, 315, 315, 316, 323, 324, 324, 324, 330, 334, 347, 347, 348, 349, 353, 357, 357, 358, 358, 358, 359, 361, 368, 368, 369, 369, 369, 376, 376, 380, 399, 399, 405, 411, 411, 411, 416, 416, 416, 417, 424, 437, 444, 446, 451, 452, 456, 457, 459, 459, 460, 494, 494, 497, 497, 508, 520, 520, 548, 559, 569, 570, 570, 574, 575, 585, 585, 589, 590, 599, 599, 605, 626], "A": [158, 159, 186, 190, 199, 217, 234, 235, 238, 239, 241, 242, 243, 251, 253, 254, 270, 271, 272, 274, 283, 283, 287, 290, 290, 290, 321, 322, 327, 327, 328, 328, 364, 377, 378, 379, 382, 383, 384, 385, 387, 387, 387, 387, 388, 388, 388, 389, 389, 390, 390, 390, 391, 391, 394, 396, 396, 397, 404, 405, 409, 410, 417, 419, 423, 423, 432, 433, 434, 434, 434, 434, 437, 437, 469, 470, 482, 482, 486, 486, 538, 538, 545, 545, 549, 549, 554, 558, 603, 607, 619, 619, 623, 623, 629, 632], "R": [160, 161, 185, 186, 196, 213, 233, 238, 245, 247, 254, 254, 259, 263, 265, 266, 270, 270, 278, 279, 284, 284, 290, 290, 292, 292, 293, 296, 328, 333, 334, 340, 344, 344, 355, 356, 360, 361, 363, 363, 363, 365, 365, 365, 381, 385, 386, 386, 395, 395, 400, 400, 400, 401, 401, 401, 401, 402, 402, 403, 408, 410, 410, 410, 422, 427, 427, 430, 461, 461, 464, 465, 469, 472, 481, 482, 484, 486, 486, 487, 523, 524, 529, 532, 577, 579, 580, 581, 590, 591, 600, 602, 612, 613, 625, 626]}, "dispersion_cm-1": {"(ζ, 0, 0)": {"ζ = 0": [0, 0, 0, 154, 166, 167, 196, 203, 204, 207, 215, 215, 216, 221, 261, 264, 271, "…", 601, 601, 627, 630, 683], "ζ = 1/4*": [59, 59, 85, 148, 151, 169, 188, 193, 200, 206, 216, 221, 226, 242, 245, "…", 605, 615, 630, 655, 684], "ζ = 1/2": [110, 110, 114, 115, 152, 163, 182, 190, 195, 201, 206, 214, 236, 240, 254, "…", 610, 627, 627, 678, 679]}, "(ζ, ζ, 0)": {"ζ = 0": [0, 0, 0, 154, 166, 167, 197, 203, 205, 207, 215, 215, 216, 221, 261, 264, 271, "…", 601, 601, 627, 630, 683], "ζ = 1/4*": [68, 83, 125, 147, 150, 162, 180, 183, 196, 204, 205, 226, 230, 240, 259, "…", 585, 634, 650, 663, 687], "ζ = 1/2": [128, 128, 139, 140, 144, 153, 171, 171, 185, 186, 229, 230, 233, 246, 253, 256, "…", 565, 660, 660, 684, 685]}, "(0, 0, ζ)": {"ζ = 0": [0, 0, 0, 155, 166, 166, 196, 203, 205, 207, 215, 215, 216, 221, 261, 264, 271, 274, "…", 601, 601, 627, 630, 673], "ζ = 1/4*": [111, 112, 156, 171, 172, 175, 203, 210, 219, 223, 228, 230, 248, 259, 265, "…", 604, 604, 620, 627, 659], "ζ = 1/2": [156, 157, 187, 189, 196, 214, 214, 221, 247, 248, 257, 261, 264, 264, 265, "…", 590, 599, 599, 605, 626]}}, "density_of_states": {"bin_width_cm-1": 40, "percent_of_modes": [0, 0, 1, 3, 4, 5, 8, 10, 6, 16, 20, 9, 3, 6, 5, 3, 2, 0]}, "mean_frequency_cm-1": 386, "mean_frequency_by_element_cm-1": {"Mg": 348, "Zn": 186, "Co": 225, "O": 442}, "debye_temperature_of_the_mean_frequency_K": 740, "widest_gap_cm-1": 0, "zero_point_energy_meV_per_atom": 71.8, "vibrational_free_energy_meV_per_atom": {"50 K": 72, "100 K": 71, "200 K": 67, "298 K": 55, "600 K": -15, "1000 K": -164}, "vibrational_entropy_J_per_K_mol_atoms": {"50 K": 0.2, "100 K": 1.7, "200 K": 7.9, "298 K": 14.4, "600 K": 29.3, "1000 K": 41.4}, "isochoric_heat_capacity_J_per_K_mol_atoms": {"50 K": 0.7, "100 K": 4.6, "200 K": 13.8, "298 K": 18.6, "600 K": 23.1, "1000 K": 24.3}, "isochoric_specific_heat_at_298_K_J_per_g_K": 0.828, "mean_on_site_force_constant_N_per_m": {"Mg": 189, "Zn": 156, "Co": 200, "O": 194}, "rms_displacement_along_one_axis_at_298_K_Å": {"Mg": 0.064, "Zn": 0.067, "Co": 0.06, "O": 0.064}, "rms_displacement_along_one_axis_at_0_K_Å": {"Mg": 0.047, "Zn": 0.039, "Co": 0.038, "O": 0.051}, "rms_displacement_by_axis_at_298_K_Å": {"Mg": {"c": 0.064, "perpendicular to c": 0.063}, "Zn": {"c": 0.065, "perpendicular to c": 0.067}, "Co": {"c": 0.059, "perpendicular to c": 0.06}, "O": {"c": 0.064, "perpendicular to c": 0.064}}}, "structure": {"cell": {"a": 8.426, "c": 4.213}, "sites": [["Mg", "2e", 0, 0.5, 0.5], ["Mg", "4k", 0.25, 0.25, 0.5], ["Mg", "4l", 0.25, 0, 0], ["Mg", "4n", 0.25, 0.5, 0], ["Zn", "1b", 0, 0, 0.5], ["Co", "1d", 0.5, 0.5, 0.5], ["O", "1a", 0, 0, 0], ["O", "1c", 0.5, 0.5, 0], ["O", "2f", 0, 0.5, 0], ["O", "4j", 0.25, 0.25, 0], ["O", "4m", 0.2528, 0, 0.5], ["O", "4o", 0.2472, 0.5, 0.5]], "relaxed_in": "r²SCAN+U (U = 2.3 eV on Co)", "starting_structure": "a calculated one from the Materials Project"}, "ground_state": {"method": "r²SCAN+U", "program": "dft", "energy_above_hull_meV_per_atom": 6, "magnetic_order": "antiferromagnetic"}, "notes_on_the_results": {"notes": ["The zone's boundary is listed only where a wave doubles the cell. The softest mode there has 40% of its kinetic energy on Mg, 34% on Zn and 26% on O, and moves the atoms mostly perpendicular to c. Zn moves furthest.", "The spectrum has no gap wider than 6 cm⁻¹.", "The forces are those of its calculated antiferromagnetic order at 0 K.", "Its d or f orbitals are ordered, and how its modes split depends on which of their states the search found."]}, "run_times": {"this_property": ["r²SCAN+U single point, 458 runs (spin-polarised): from 29 s (64 atoms, 16 k-points) to 6.1 min (128 atoms, 8 k-points) on 16 vCPUs, summing to 13 h.", "PBEsol+U single point, 2 runs (64 atoms, 3×3×3 k-mesh, spin-polarised): 12 to 32 s each on 16 vCPUs.", "PBEsol+U search for the lowest filling of the orbitals (64 atoms, 8 k-points, spin-polarised, light settings): 2.1 min on 16 vCPUs (AMD EPYC).", "PBEsol+U relaxation, 2 runs (64 atoms, spin-polarised): 40 s (72 k-points, 2 steps) and 57 s (3×3×3 k-mesh, 6 steps) on 16 vCPUs (AMD EPYC).", "PBEsol+U single point with band energies, 2 runs (64 atoms, 72 k-points, spin-polarised): 2.0 min (bands at 107 k-points) and 2.5 min (bands at 67 k-points) on 16 vCPUs (Intel Xeon).", "PBEsol+U DFPT permittivity and Born charges with their ground state (64 atoms, 36 k-points, further k-points of its own for the field's response, spin-polarised): 12 min on 16 vCPUs (AMD EPYC).", "phonopy, phonon spectrum and thermal properties from given force constants (32 atoms): 57 s on 4 vCPUs (Intel Xeon).", "phonopy, phonon density of states from given force constants (32 atoms): 19 s on 4 vCPUs (Intel Xeon).", "phonopy, phonon dispersion from given force constants (32 atoms): 2 s on 4 vCPUs (Intel Xeon).", "Together these used 210 vCPU-hours."]}}